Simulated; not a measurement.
{"formula": "Ni2CrSe4", "space_group": "P-1", "property": "Bader charges", "method": {"name": "r²SCAN, with Bader's analysis of the density", "program": "our DFT code", "known_error": "In our tests on over 100 crystals, our DFT code's and VASP's mean charges of an element differed by 0.01 e in the median, and by about 0.3 e at most, in perchlorates, where our DFT code's match a calculation with all the electrons."}, "notes": ["Sites are numbered by element in the order of the structure's list, and are given only where an element's atoms differ by 0.05 e or more.", "A Bader charge is not an oxidation state: in a salt it's usually smaller, and in an alloy it also counts how the atoms share the space.", "Our own script averages the atoms' charges, and gives any maximum of the density on a bond between two like atoms of a non-metal or metalloid to those atoms.", "Electrons between the atoms, as in an electride, count as an atom's unless the density has a maximum there.", "The remaining notes are on the crystal's structure and ground state.", "Without a U, r²SCAN can turn an insulating sulfide or selenide with moments into a metal, as r²SCAN did GaV₄S₈ in our tests, though most such metals had no gap in HSE06 either.", "r²SCAN can give a metal moments that are too large, or that the real one lacks, and can choose the wrong order."], "values": {"mean_charges_e": {"Ni": 0.6, "Cr": 1.21, "Se": -0.6}, "charges_of_unlike_sites_e": {"Se1": -0.51, "Se2": -0.7}, "mean_basin_volumes_Å3": {"Ni": 11.3, "Cr": 10.5, "Se": 23.7}}, "structure": {"cell": {"a": 3.692, "b": 6.409, "c": 6.241, "alpha": 63.41, "beta": 87.12, "gamma": 76.12}, "sites": [["Ni", "2i", 0.3194, 0.4637, 0.296], ["Cr", "1a", 0, 0, 0], ["Se", "2i", 0.1096, 0.7489, 0.4529], ["Se", "2i", 0.3938, 0.2568, 0.0378]], "relaxed_in": "r²SCAN", "starting_structure": "a calculated one from the Alexandria database"}, "ground_state": {"method": "r²SCAN", "program": "our DFT code", "energy_above_hull_meV_per_atom": 56, "magnetic_order": "antiferromagnetic"}, "notes_on_the_results": {"notes": ["The remaining notes are on the crystal's structure and ground state.", "Another structure of this formula, one from Alexandria in space group Imma, lies 33 meV per atom below the crystal."]}, "run_times": {"this_property": ["Our DFT code, r²SCAN single point with Bader charges (14 atoms, 384 k-points, spin-polarised): 91 s on 16 vCPUs (AMD EPYC)."]}}